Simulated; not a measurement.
{"formula": "Ti9Mn2Ru18B8", "space_group": "P4/mbm", "property": "magnetic ground state among collinear orders", "method": {"name": "r²SCAN", "program": "dft", "known_error": "On metals of V to Ni other than oxides and halides in our tests, it told rightly whether a magnet has a net moment or is an antiferromagnet in 82 of 96, made strong magnets' net moments 14% too large on average, and gave moments to 13 of 22 that have no magnetic order. Its competing phases and elements may have used any of our builds. Put on one zero, their energies agreed within 0.13 meV per atom in nine of ten, but about one magnetic run in fifty ended in another state."}, "notes": ["The moments are spins alone, and a site's is that within a sphere whose radius is about 0.4 of its atom's shortest bond.", "A label such as Ti4 counts that element's sites, in the structure's order.", "Plain r²SCAN's moments in the antiferromagnetic metals that we tested were about right where the measured ones are large, but 1 to 2 μB too high where those are about 2 μB or less. Plain r²SCAN also gives moments, small or large, to many metals that have no magnetic order."], "caution": "Some of these results are doubtful; see the notes after them.", "values": {"magnetic_order": "antiferromagnetic", "kind_of_order_is_decided_in_this_method": true, "net_moment_μB_per_formula_unit": 0.0, "site_moments_μB": {"Ti4": [0.05, -0.05], "Mn": [3.35, -3.35]}, "list_of_orders": [{"order": "the ground state's order (spins opposed in all of the Mn–Mn pairs at 2.60 Å, all at 2.98 Å and half at 11.19 Å)", "energy_meV_per_magnetic_atom": -112}, {"order": "spins opposed in all of the Mn–Mn pairs at 2.60 Å, none at 2.98 Å and half at 11.19 Å", "energy_meV_per_magnetic_atom": -99}, {"order": "spins opposed in half of the Mn–Mn pairs at 2.60 Å, none at 2.98 Å and half at 11.19 Å", "energy_meV_per_magnetic_atom": -55}, {"order": "spins opposed in none of the Mn–Mn pairs at 2.60 Å, all at 2.98 Å and all at 11.19 Å", "energy_meV_per_magnetic_atom": -32}, {"order": "parallel spins", "energy_meV_per_magnetic_atom": 0}]}, "structure": {"cell": {"a": 17.538, "c": 2.98}, "sites": [["Ti", "2a", 0, 0, 0], ["Ti", "4g", 0.172, 0.672, 0], ["Ti", "4g", 0.3031, 0.8031, 0], ["Ti", "8i", 0.0355, 0.813, 0], ["Mn", "4g", 0.0495, 0.5495, 0], ["Ru", "4h", 0.417, 0.917, 0.5], ["Ru", "8j", 0.0516, 0.6712, 0.5], ["Ru", "8j", 0.0691, 0.0981, 0.5], ["Ru", "8j", 0.0809, 0.2541, 0.5], ["Ru", "8j", 0.1684, 0.7894, 0.5], ["B", "8i", 0.0376, 0.335, 0], ["B", "8i", 0.1211, 0.1697, 0]], "relaxed_in": "r²SCAN", "starting_structure": "a calculated one from the Materials Project"}, "ground_state": {"method": "r²SCAN", "program": "dft", "energy_above_hull_meV_per_atom": 1}, "notes_on_the_results": {"notes": ["By their coarse meshes of k-points, the list's energies can be several meV off.", "Spins are opposed in all of the Mn–Mn pairs at 2.46 Å and in all at 2.98 Å.", "This is the lowest state found from nine collinear starts. The list's distances and energies, per Mn, are from rougher runs with fewer k-points, on the structure relaxed from parallel spins. With the two compared states relaxed and with the full k-points, this state lies 140 meV per Mn below parallel spins. The list leaves out further states, from −32 up."]}}